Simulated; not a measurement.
{"material": "amorphous Si₇₃C₁₄H₁₃ at 2.281 g/cm³", "nominal_atomic_percent": {"C": 14.0, "H": 13.0, "Si": 73.0}, "how_its_cells_were_made": "Learned potentials (NEPs) cooled 6 melts of about 108 atoms (starting temperature 2700 to 3200 K) at 6.4 to 370 K/ps, at the stated density. Of several coolings of each, the amorphous one of lowest energy was annealed by the learned potential PET-MAD. The amorphous ones were 1 from NEP89 and 5 from the NEP fitted to PBEsol. VASP, in r²SCAN+rVV10 without spin, then relaxed each glass's atoms at 0 K. Springs hindered gas molecules from forming while it was hot. The density is an input. So fast a quench leaves far more dangling bonds than a real film has, and the composition may really crystallise or unmix.", "cell": "Number 6 of 6. One cell's values scatter about the glass's.", "atoms_in_the_cell": {"C": 15, "H": 14, "Si": 79}, "structure": {"method": "A learned potential's quench, last relaxed in r²SCAN+rVV10 by our DFT code.", "cubic_cell_side_angstrom": 12.066, "positions_angstrom": {"C": [[9.28, 7.9, 7.36], [6.83, 9.63, 8.15], [5.27, 8.65, 10.48], [8.14, 10.46, 5.43], [7.05, 6.01, 11.58], [9.49, 4.44, 0.95], [9.64, 10.81, 2.68], [6.66, 8.6, 1.05], [9.49, 7.44, 0.85], [10.96, 8.98, 4.91], [6.86, 6.6, 8.65], [8.23, 8.08, 3.67], [8.26, 8.5, 10.47], [9.67, 5.95, 10.09], [11.19, 10.33, 7.67]], "H": [[1.53, 4.05, 5.66], [8.0, 1.06, 2.82], [8.83, 11.07, 9.54], [7.37, 1.38, 10.12], [1.94, 1.1, 6.49], [0.03, 7.47, 0.7], [4.21, 7.74, 4.76], [2.2, 0.42, 2.72], [7.02, 8.14, 6.04], [10.18, 10.48, 8.1], [4.02, 3.35, 11.33], [5.49, 4.42, 9.82], [5.82, 2.24, 11.57], [2.01, 4.66, 8.63]], "Si": [[1.89, 8.18, 1.83], [0.24, 3.41, 5.19], [8.9, 4.16, 9.81], [10.95, 8.6, 6.83], [6.76, 5.2, 9.9], [1.55, 6.91, 3.78], [2.9, 8.16, 5.34], [9.32, 0.54, 3.34], [6.74, 10.53, 0.88], [10.02, 3.1, 8.1], [5.69, 10.56, 10.82], [3.72, 11.65, 7.88], [8.64, 7.27, 9.11], [7.9, 9.12, 6.76], [6.29, 10.46, 4.69], [6.35, 8.11, 4.16], [8.87, 2.94, 11.97], [6.89, 3.42, 6.2], [0.52, 1.53, 6.67], [0.01, 0.47, 10.55], [9.25, 9.6, 4.11], [0.14, 10.43, 4.54], [11.68, 8.84, 10.84], [11.51, 6.55, 9.98], [3.62, 9.97, 2.34], [5.74, 8.16, 8.69], [3.53, 8.19, 7.68], [0.66, 9.83, 0.74], [1.48, 3.76, 9.74], [10.21, 0.91, 0.09], [4.21, 6.02, 1.63], [2.6, 6.79, 0.03], [3.43, 8.8, 10.9], [11.42, 4.7, 1.31], [4.31, 1.51, 4.72], [0.17, 10.44, 9.25], [5.16, 8.13, 2.14], [2.71, 4.96, 3.26], [5.85, 11.17, 8.54], [9.08, 0.06, 5.65], [0.73, 3.21, 2.73], [2.51, 1.66, 1.91], [9.58, 8.93, 11.73], [10.91, 4.77, 6.66], [6.7, 7.87, 11.41], [9.15, 6.46, 4.09], [7.73, 10.07, 9.75], [6.29, 5.1, 0.97], [11.32, 11.67, 6.31], [9.05, 10.93, 0.87], [11.1, 7.01, 1.7], [9.09, 6.22, 6.36], [3.26, 2.44, 10.42], [3.7, 5.0, 5.47], [11.54, 11.1, 2.42], [5.82, 5.99, 5.05], [11.24, 1.35, 2.2], [7.0, 5.62, 7.02], [2.47, 9.87, 8.92], [2.81, 10.65, 0.24], [12.03, 2.17, 8.88], [8.31, 1.79, 7.09], [4.26, 11.44, 5.6], [5.01, 1.81, 2.51], [6.78, 1.19, 8.76], [8.98, 5.95, 11.87], [2.53, 10.27, 4.46], [11.33, 7.39, 3.95], [2.38, 6.33, 7.02], [0.79, 5.26, 11.43], [0.1, 6.6, 7.6], [5.53, 11.48, 2.65], [2.15, 0.8, 11.71], [6.56, 2.72, 0.71], [4.45, 1.8, 8.49], [6.59, 3.97, 3.92], [8.05, 7.75, 1.91], [4.57, 3.0, 6.44], [8.3, 4.93, 2.47]]}}, "density": {"method": "It's an input.", "g_per_cm3": 2.28}, "pressure": {"method": "The static pressure at that density, in r²SCAN+rVV10 by our DFT code.", "known_error": "It was within 1.5 GPa of VASP's in 19 films. It depends on the quench, and isn't a prediction of a deposited film's stress.", "gpa": -1.7}, "thermal_conductivity": {"method": "Calculated by the harmonic theory of Allen and Feldman, in r²SCAN+rVV10 without spin, by our plane-wave PAW DFT code. That relaxed the cell's atoms again at its volume, to 0.003 eV/Å, and found its force constants by perturbation theory, at 500 eV and the k-point (¼, ¼, ¼). They were interpolated to 4×4×4 wavevectors. The long-ranged forces of the Born charges are left out in this cell, where the filled and empty levels at that k-point, which may be a defect's, lie within 0.5 eV, and the levels there are smeared by 0.05 eV. A mode's diffusivity sums its couplings to the others by the heat flux, and we gave that sum's delta function a Gaussian's standard deviation of 1.2 meV, which is four spacings of the lower half of the modes. The modes have Bose–Einstein statistics, and the structure is frozen at every temperature. Anharmonicity, the long free paths of sound waves, any electrons' heat and a film's interfaces are left out.", "known_error": "It failed its check, and can read far too low. For 17 films of silicon nitride, silicon and carbon at room temperature, it gave a median 0.7 of the measured value, and 0.4 to 1.0 for eight in ten. It told them apart no better than one constant does. Hydrogenated silicon came out at a third of the measured value, and a bulk diamond-like carbon at under a tenth. Three carbon films read 0.8 to 1.5 at room temperature, and 0.4 to 0.9 at 100 K.", "cautions": ["Some of these results are doubtful; see the notes after them."], "at_300_k_w_per_m_k": 0.673, "along_x_y_and_z_at_300_k_w_per_m_k": [0.63, 0.605, 0.783], "by_temperature_w_per_m_k": {"100 K": 0.373, "150 K": 0.509, "200 K": 0.591, "250 K": 0.641, "300 K": 0.673, "400 K": 0.709, "500 K": 0.728, "600 K": 0.738}, "notes_on_the_results": {"cautions": ["In this cell, halving or doubling the Gaussian changes the value at 100 K by 13%."]}}, "run_times": ["r²SCAN+rVV10 relaxation, perturbation theory and Allen–Feldman sums in our DFT code (108 atoms): 541 s on 16 vCPUs (AMD EPYC)."]}